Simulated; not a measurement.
{"formula": "Sr2ZnSbP", "space_group": "P2_1/m", "property": "point defect", "of": {"defect": "Al on Zn's site"}, "method": {"name": "HSE06 supercell at one k-point, with the atoms held where r²SCAN+rVV10 left them after a search in PBEsol, and corrected for its size", "program": "VASP 6.6.1, with our DFT code for the band gap and the permittivities, and pydefect 0.10.1 for the correction"}, "notes": ["Charges from +1 to −1 were calculated, in a supercell of 50 atoms whose images lie 11.1 Å apart. There, at one mean-value k-point, away from Γ, VASP relaxed eleven defect structures with PBEsol, and then, with r²SCAN+rVV10, the best at each charge that the defect held. A relaxation stops, often at its first step in the second functional, once it is predicted to gain under 4 meV more in the first or 8 meV in the second, and that gain is counted. One that runs out of steps may have up to 50 meV left. The size correction (after Kumagai and Oba) uses a static permittivity of 12.8 to 18.1 by axis.", "Only the nearest neighbours are listed, so longer bonds may be left out.", "The remaining notes are on the crystal's structure and ground state.", "Without spin–orbit coupling, a narrow gap in r²SCAN+rVV10 of a compound of Sb, Te, Hg or Tl can be too wide as well as too narrow."], "caution": "Some of these results are doubtful; see the notes after them.", "values": {"host_band_gap_eV": 0.99, "stable_charges": [1, 0], "transition_levels": [{"charges": "+1/0", "above_valence_band_eV": null, "below_conduction_band_eV": null}]}, "structure": {"cell": {"a": 7.528, "b": 4.423, "c": 9.309, "beta": 106.76}, "sites": [["Sr", "2e", 0.1894, 0.25, 0.3951], ["Sr", "2e", 0.2263, 0.25, 0.9698], ["Zn", "2e", 0.5143, 0.25, 0.7379], ["Sb", "2e", 0.6901, 0.25, 0.3018], ["P", "2e", 0.8259, 0.25, 0.8234]], "relaxed_in": "r²SCAN+rVV10", "starting_structure": "a calculated one from the Alexandria database"}, "ground_state": {"method": "r²SCAN+rVV10", "program": "our DFT code", "energy_above_hull_meV_per_atom": 9, "magnetic_order": "none"}, "notes_on_the_results": {"notes": ["VASP then ran HSE06 on three of the defect's structures and on the perfect cell, with the atoms held. Those are the states that were stable in r²SCAN or might become so, and the hybrid hasn't tested any other charge. The valence-band top is the perfect cell's highest level, moved by r²SCAN's step from its k-point to the true top, and the gap of 1.0 eV is HSE06's by our DFT code. These values leave out spin–orbit coupling, which narrows the ground state's gap by 0.03 eV.", "A carrier is widely spread in the hybrid. In so small a cell its exchange with itself and the size correction then make its level too deep, so that isn't settled.", "A charge of −1 isn't counted, since its last carriers are probably the band's own, which only so small a cell holds near the defect.", "As the Fermi level rises through the gap, the defect's charge seems to go from +1 to 0, then −1. (+1/0) isn't settled, and came out 0.68 eV above the valence-band top and 0.31 eV below the conduction-band bottom. (0/−1) isn't settled, and came out 0.98 eV above the valence-band top and 0.01 eV below the conduction-band bottom.", "Counting from the valence-band top, the study from r²SCAN+rVV10's energies, in the same gap, has (+1/0) at 0.70 eV.", "At a charge of +1, it has 1 P at 2.23 Å and 2 Sb at 2.65 Å, where Zn had 1 P at 2.25 Å and 2 Sb at 2.66 Å. At a charge of 0, with one unpaired electron, it has 1 P at 2.25 Å and 2 Sb at 2.67 Å, where Zn had 1 P at 2.25 Å and 2 Sb at 2.66 Å. At a charge of −1, it has 1 P at 2.26 Å and 2 Sb at 2.68 Å, where Zn had 1 P at 2.25 Å and 2 Sb at 2.66 Å.", "At a charge of 0 and −1 a carrier has a wide orbital, which in so small a cell gains up to 0.09 eV too much by exchange with itself, so it may be bound that much less.", "At a charge of −1 the extra electrons spread widely from each of the search's usual starting structures that settled in PBEsol, whose conduction band lies too low. So four distorted starting structures were relaxed again at a k-point where that band lies 0.32 eV higher. The lowest structure that kept those electrons localised gave no such state back at the usual k-point, with its atoms held. A DX centre isn't ruled out."], "on_the_method": {"known_error": "Twenty donors' levels were 0.13 eV from measured ones on average, but the eight deeper than 0.1 eV were 0.3 off and the worst 1.2."}}, "run_times": {"this_property": ["Our DFT code, r²SCAN single point, 2 runs (10 atoms): 16 s (36 k-points) and 20 s (140 k-points) on 4 vCPUs (AMD EPYC).", "Our DFT code, r²SCAN single point with band energies (10 atoms, 72 k-points, bands at 134 k-points): 14 s on 16 vCPUs (AMD EPYC).", "Our DFT code, r²SCAN single point with band energies, 2 runs (10 atoms, 72 k-points): 12 s (bands at 16 k-points) and 14 s (bands at 15 k-points) on 4 vCPUs (AMD EPYC).", "Our DFT code, HSE06 single point with band energies (10 atoms, 48 k-points, bands at 1 k-point): 1.7 min on 16 vCPUs (Intel Xeon).", "Our DFT code, r²SCAN single point with band energies (10 atoms, 72 k-points, bands at 4 k-points): 16 s on 4 vCPUs (Intel Xeon).", "Our DFT code, r²SCAN DFPT Γ-point phonons, permittivity and Born charges with their ground state (10 atoms, 72 k-points, 216-point k-mesh for the density and further k-points of its own for the field's response): 2.6 min on 16 vCPUs (Intel Xeon).", "pydefect, finite-size charge corrections, 13 runs: 1 to 4 s each on 4 vCPUs, summing to 22 s.", "Its runs, timed or not, include those on the perfect crystal, and the semilocal search for the defect's structures."]}}